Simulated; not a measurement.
{"formula": "BaCaTe2", "space_group": "Pmmn", "property": "band gap under pressure", "method": {"name": "r²SCAN+rVV10, from cells of slightly less and more volume with the shape and atoms relaxed, at 0 K", "program": "dft", "known_error": "In our tests of r²SCAN on nine mostly stiff crystals without moments, the gap's dE/d ln V was on average 1.0 eV from the measured one and its dE/dP 7 meV per GPa, though a soft crystal's error per GPa can be many times that."}, "notes": ["The slopes leave out spin–orbit coupling, which can change them.", "The remaining notes are on the crystal's structure and ground state.", "The gap in r²SCAN+rVV10 is typically 20 to 30% too narrow, by our tests.", "With spin–orbit coupling a gap in r²SCAN+rVV10 is usually too narrow, so it needn't be nearer the real one than the gap without."], "caution": "The crystal's structure or ground state is in some doubt; see the notes after the results.", "structure": {"origin_choice": 2, "cell": {"a": 4.689, "b": 6.768, "c": 9.477}, "sites": [["Ba", "2a", 0.25, 0.25, 0.1304], ["Ca", "2a", 0.25, 0.25, 0.6202], ["Te", "2b", 0.25, 0.75, 0.1448], ["Te", "2b", 0.25, 0.75, 0.6054]], "relaxed_in": "r²SCAN+rVV10", "starting_structure": "a calculated one from the Alexandria database"}, "values": {"gap_slope_with_pressure_meV_per_GPa": -64.5, "gap_slope_with_log_volume_eV": 2.34, "least_direct_gap_slope_with_log_volume_eV": 2.34, "hydrostatic_bulk_modulus_GPa": 36.2}, "ground_state": {"method": "r²SCAN+rVV10", "program": "dft", "energy_above_hull_meV_per_atom": 39, "band_gap_eV": 1.83, "band_gap_with_spin_orbit_eV": 1.57, "magnetic_order": "none"}, "notes_on_the_results": {"notes": ["With 2% less and more volume (steps of 0.02 in ln V), and the shape and atoms relaxed, the pressure changes by +0.76 and −0.69 GPa, which is a bulk modulus of 36.2 GPa. Each 1% of volume changes a by 0.34%, b by 0.35% and c by 0.31%.", "The r²SCAN+rVV10 gap changes by −48 meV when squeezed and by +45 meV when stretched, so dE/d ln V is 2.34 eV and dE/dP is −64.5 meV per GPa.", "The gap stays direct, so the least direct gap has nearly the same slope.", "The remaining notes are on the crystal's structure and ground state.", "Another structure of this formula, one from Alexandria in space group R-3m, lies 13 meV per atom below the crystal."]}, "run_times": {"this_property": ["r²SCAN+rVV10 relaxation in a fixed cell, 6 runs (8 atoms, 120 k-points): from 8 s (1 step) to 17 s (3 steps) on 16 vCPUs (AMD EPYC), summing to 71 s.", "r²SCAN+rVV10 single point with band energies (8 atoms, 36 k-points, bands at 80 k-points): 7 s on 16 vCPUs (AMD EPYC).", "r²SCAN+rVV10 single point with band energies, 2 runs (8 atoms, 36 k-points, bands at 50 k-points): 16 to 17 s each on 4 vCPUs (Intel Xeon).", "Together these used 23 vCPU-minutes."]}}